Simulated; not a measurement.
{"series": "CH3CCHC(CH2)O* → CH2CCHC(CH2)O* + H*, on the clean faces of conductors", "what_changes": "the face", "about": "These values are gathered from the members' own records, and the series may have further members that aren't given here. A pair of members is compared in the methods that have both. The methods disagree on it if two put it in opposite orders, each by more than any stated margin, and it's otherwise too close to tell if one is within that margin. Signs are counted likewise. A percentage is null where the mean size is within the margin. Agreement between methods doesn't show that they're right.", "quantities": [{"quantity": "the reaction's energy, in eV", "methods_and_checks": ["Plane-wave PAW DFT. rev-vdW-DF2 made the structures and vibrations, from starts that learned potentials proposed, and r²SCAN+rVV10, optB88-vdW and RPBE are single points on those structures. optB88-vdW is close kin to rev-vdW-DF2, so their agreement shows little, and RPBE has no dispersion, so it binds large fragments too weakly. A star marks what is adsorbed. Each fragment is alone in its cell on a clean face, where a film that grows is crowded and rough. Energies are electronic, with no zero-point energy unless they say so. Against 9 binding energies of H, O and small molecules on Ru, Rh and Ir, derived from measurements, the mean absolute error was 0.33 eV (29% of the mean size) in rev-vdW-DF2, 0.49 (43%) in r²SCAN+rVV10, 0.33 (29%) in optB88-vdW and 0.29 (25%) in RPBE. In rev-vdW-DF2, all of them were too strong. RPBE's error is mostly that of NH₃ and two alkanes, which it binds too weakly or not at all. In rev-vdW-DF2, 7 differences between them of over 0.2 eV (0.61 on average) were 25% off, and 100% had the right sign. So rev-vdW-DF2 missed our pass mark (0.2 eV and 25%, with differences under 50% off and 85% right in sign). Trends between faces are barely tested. No measured case had a halogen, a precursor or a large ligand, or was on Mo or a compound."], "members": [{"member": "Mo(110)", "rev-vdW-DF2": -0.17, "r²SCAN+rVV10": -0.21, "optB88-vdW": -0.17, "RPBE": -0.09}, {"member": "NiAl(100)", "rev-vdW-DF2": -0.36, "r²SCAN+rVV10": -0.47, "optB88-vdW": -0.37, "RPBE": -0.32}, {"member": "NiSi(010)", "rev-vdW-DF2": 0.04, "r²SCAN+rVV10": -0.01, "optB88-vdW": 0.06, "RPBE": 0.27}, {"member": "η₂-CuAl(001)", "rev-vdW-DF2": 0.37, "r²SCAN+rVV10": 0.44, "optB88-vdW": 0.35, "RPBE": 0.69}], "agreement": {"margin": 0.05, "all methods but RPBE": {"on_each_member's_sign": {"agree": 3, "disagree": 0, "too_close_to_tell": 1}, "on_each_pair's_order": {"agree": 6, "disagree": 0}}, "all methods": {"on_each_member's_sign": {"agree": 3, "disagree": 0, "too_close_to_tell": 1}, "on_each_pair's_order": {"agree": 6, "disagree": 0}}, "r²SCAN+rVV10 against rev-vdW-DF2": {"on_each_member's_sign": {"agree": 3, "disagree": 0, "too_close_to_tell": 1}, "on_each_pair's_order": {"agree": 6, "disagree": 0}, "mean_difference": -0.0325, "mean_absolute_difference_as_percent_of_the_mean_size": 28.7, "mean_absolute_difference_in_changes_between_members_as_percent_of_their_mean_size": 22.9}, "optB88-vdW against rev-vdW-DF2": {"on_each_member's_sign": {"agree": 3, "disagree": 0, "too_close_to_tell": 1}, "on_each_pair's_order": {"agree": 6, "disagree": 0}, "mean_difference": -0.0025, "mean_absolute_difference_as_percent_of_the_mean_size": 5.3, "mean_absolute_difference_in_changes_between_members_as_percent_of_their_mean_size": 5.4}, "RPBE against rev-vdW-DF2": {"on_each_member's_sign": {"agree": 3, "disagree": 0, "too_close_to_tell": 1}, "on_each_pair's_order": {"agree": 6, "disagree": 0}, "mean_difference": 0.167, "mean_absolute_difference_as_percent_of_the_mean_size": 71.3, "mean_absolute_difference_in_changes_between_members_as_percent_of_their_mean_size": 41.2}}}, {"quantity": "the barrier, as the rise from the reactants to the highest of them, the top and the products, in eV", "methods_and_checks": ["Plane-wave PAW DFT. rev-vdW-DF2 made the structures and vibrations, from starts that learned potentials proposed, and r²SCAN+rVV10, optB88-vdW and RPBE are single points on those structures. optB88-vdW is close kin to rev-vdW-DF2, so their agreement shows little, and RPBE has no dispersion, so it binds large fragments too weakly. A star marks what is adsorbed. Each fragment is alone in its cell on a clean face, where a film that grows is crowded and rough. Energies are electronic, with no zero-point energy unless they say so. Against 15 barriers of small molecules on Ru, Rh, Ir and NiAl, derived from measurements (three are those of functionals that match molecular beams, one of them RPBE), the mean absolute error was 0.41 eV (46% of the mean size) in rev-vdW-DF2, 0.50 (55%) in r²SCAN+rVV10, 0.35 (39%) in optB88-vdW and 0.16 (18%) in RPBE. On average rev-vdW-DF2 put the 7 from the gas 0.56 eV (77%) too low, the 5 splittings on the surface 0.29 eV (31%) too low and the 3 recombinations 0.28 eV (22%) too high. In rev-vdW-DF2, 29 differences between them of over 0.2 eV (0.87 on average) were 58% off, and 86% had the right sign. So rev-vdW-DF2 missed our pass mark (0.2 eV and 25%, with differences under 50% off and 85% right in sign). RPBE met it. Trends between faces are barely tested. No measured case had a halogen, a precursor or a large ligand, or was on Mo or a silicide."], "members": [{"member": "Mo(110)", "rev-vdW-DF2": 0.51, "r²SCAN+rVV10": 0.54, "optB88-vdW": 0.56, "RPBE": 0.56}, {"member": "NiAl(100)", "rev-vdW-DF2": 0.67, "r²SCAN+rVV10": 0.65, "optB88-vdW": 0.7, "RPBE": 0.69}, {"member": "NiSi(010)", "rev-vdW-DF2": 0.92, "r²SCAN+rVV10": 1.01, "optB88-vdW": 0.98, "RPBE": 1.08}, {"member": "η₂-CuAl(001)", "rev-vdW-DF2": 1.38, "r²SCAN+rVV10": 1.41, "optB88-vdW": 1.5, "RPBE": 1.63}], "agreement": {"margin": 0.05, "all methods but RPBE": {"on_each_member's_sign": {"agree": 4, "disagree": 0}, "on_each_pair's_order": {"agree": 6, "disagree": 0}}, "all methods": {"on_each_member's_sign": {"agree": 4, "disagree": 0}, "on_each_pair's_order": {"agree": 6, "disagree": 0}}, "r²SCAN+rVV10 against rev-vdW-DF2": {"on_each_member's_sign": {"agree": 4, "disagree": 0}, "on_each_pair's_order": {"agree": 6, "disagree": 0}, "mean_difference": 0.0325, "mean_absolute_difference_as_percent_of_the_mean_size": 4.9, "mean_absolute_difference_in_changes_between_members_as_percent_of_their_mean_size": 11.5}, "optB88-vdW against rev-vdW-DF2": {"on_each_member's_sign": {"agree": 4, "disagree": 0}, "on_each_pair's_order": {"agree": 6, "disagree": 0}, "mean_difference": 0.065, "mean_absolute_difference_as_percent_of_the_mean_size": 7.5, "mean_absolute_difference_in_changes_between_members_as_percent_of_their_mean_size": 9.8}, "RPBE against rev-vdW-DF2": {"on_each_member's_sign": {"agree": 4, "disagree": 0}, "on_each_pair's_order": {"agree": 6, "disagree": 0}, "mean_difference": 0.12, "mean_absolute_difference_as_percent_of_the_mean_size": 13.8, "mean_absolute_difference_in_changes_between_members_as_percent_of_their_mean_size": 28.0}}}]}